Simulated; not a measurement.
{"material": "amorphous SiO₂/largely crystalline HfO₂ with an oxide layer of Gd, at 3.6×10¹⁴ cations/cm²", "family": "thinner and thicker dipole layers between amorphous silica and largely crystalline hafnia", "design": {"dopant": "Gd", "codopant": null, "share": 50, "cations": 4}, "added_cations_1e14_per_cm2": {"Gd": 3.63}, "method": "Learned potentials made this structure. NEP89 quenched the two films, and PET-MAD relaxed them, and then, with every mass set to 25 u, melted the middle of the stack at 5000 K, held it at 3200 K for 4.5 ps, cooled it to 1400 K in 9 ps and then to 100 K, and relaxed it. r²SCAN in VASP at 420 eV (PAW, Γ point, dipole correction) then relaxed it for up to 12 steps, towards 0.12 eV/Å. Atoms tagged 0 stayed where the potentials put them, and those tagged 2 moved as one body. A threshold shift is the vacuum step of a blank, which is the same stack with a layer of HfO₂, less this stack's. The learned potential is poor for open 4f shells, so it melted Y in place of Gd, and only the DFT relaxation tells the two apart. There Gd is trivalent, with its 4f electrons held in the core, so their levels are left out of the gap. Our DFT code has no PAW file of Eu, Gd or Yb with 4f in the core, so VASP calculated these cells. The undoped ones are our DFT code's. The blank's layer has as many cations as this one. What HSE06 adds to the blank is taken from a blank with eight. No cell was tested for whether bonds still join the silica to the hafnia.", "check_against_measurements": "At this dose the method failed its check. With La, Al and Y, mean shifts from the blank were 0.165 V off, where predicting no shift gives 0.166, though the three came out in the measured order. From the stack with no layer, which wasn't the check's zero, they were 0.05 V off. The measured values were interpolated or scaled from other doses, and the other elements and quantities are unchecked at this one. Measured with Gd alone, in other stacks: about −0.35 V from a cap of unknown dose, though +0.11 V without the gate's silicon overlayer (Caraveo-Frescas et al., Applied Physics Letters, 2012).", "limits": "There is no silicon channel, gate metal or fixed charge, and the layer was put at the interface by hand. The potentials have no explicit long-range electrostatics. PET-MAD's energies favour large dipoles more than r²SCAN's do, so it probably exaggerates differences between layers. The slab's free faces can set its gap. The melt's height is fixed by an assumed volume for each oxide, which the added thickness mostly repeats.", "note": "This is one small glass. Its step scatters from glass to glass by 0.6 to 1.2 V, depending on the layer, so only the mean of many is a prediction. A state's shares are of its weight inside VASP's PAW spheres, and another division would give other shares.", "zero_of_the_shifts": "The blank only adds HfO₂ to HfO₂, which should shift nothing, yet its vacuum step lies 0.21 ± 0.05 V from that of the stack with no layer, for an unknown cause. So the zero of these shifts is unsure by about that much, and those from the blank were mostly more negative than the measured ones.", "threshold_shift_of_all_cells_V": {"mean": -0.266, "standard_error": 0.08, "cells": 127, "mean_from_the_stack_with_no_layer": -0.051}, "r2SCAN": {"vacuum_step_hafnia_less_silica_eV": 0.269, "slab_gap_eV": 3.432, "highest_filled_state_shares": {"O": 0.95, "Si": 0.0, "Hf": 0.05, "Gd": 0.0}, "lowest_empty_state_shares": {"O": 0.44, "Si": 0.25, "Hf": 0.01, "Gd": 0.3}, "threshold_shift_V": -1.645, "largest_force_left_eV_per_angstrom": 0.284, "dopants": {"Gd": {"effective_coordination_number": 4.1, "oxygen_bond_angstrom": 2.195, "share_of_its_oxygens_on_Si": 0.73, "share_of_its_oxygens_on_Hf": 0.27}}, "Si_O_Si_bridges": 43, "oxygens_on_one_Si": 10, "O_O_bonds": 0}, "structure_from_the_learned_potentials": {"cell_angstrom": [10.5, 10.5, 28.0], "elements": "O O O O Si O O Si O O O Si O O Si O O Si O O O O O O O O O O Si O Si O Si O O Si O Si O O O O Si O Si O O Si O O Si Si Si O O Si O O O O O Si Si O Si Si O Si Si Si O O O O O O O O O O Hf Hf Hf Hf Hf O Hf O O Hf Hf O O O O O O O O Hf O O O Hf Hf O Hf O O Hf Hf O Hf O O Hf O O O O O O Hf O O Hf Hf Hf O O Hf Hf Hf O Hf O O O O O O O O O O O Gd O O O Gd O Gd Gd", "tags": "0100001010110000100011001011011001110111011010101010100011111110001101102121212122212111221212222211221212211112222121111221121121112222111112211111111111", "positions_angstrom": [[1.927, 1.31, 7.695], [9.508, 7.082, 12.686], [3.949, 4.829, 5.924], [0.362, 1.265, 5.574], [1.901, 1.433, 6.062], [4.692, 8.739, 5.44], [7.885, 9.176, 13.15], [2.369, 4.428, 6.054], [9.922, 3.047, 14.371], [0.579, 6.617, 7.498], [9.929, 9.385, 11.632], [8.542, 7.761, 13.818], [9.398, 4.539, 7.275], [5.057, 4.369, 8.125], [8.849, 8.543, 6.12], [2.846, 0.21, 5.548], [2.174, 2.0, 11.896], [0.757, 1.27, 8.812], [10.086, 7.746, 5.398], [2.122, 8.178, 5.919], [9.498, 1.019, 12.772], [7.304, 6.687, 13.931], [7.41, 8.107, 5.487], [7.438, 3.297, 8.5], [6.227, 4.131, 10.602], [5.612, 6.641, 6.734], [4.66, 7.996, 9.704], [3.275, 10.145, 13.449], [5.364, 5.053, 6.694], [2.111, 3.284, 15.348], [6.423, 3.324, 11.99], [6.166, 9.104, 7.558], [8.04, 3.655, 7.023], [2.386, 4.449, 11.086], [0.325, 5.264, 9.574], [8.214, 7.397, 9.028], [9.86, 1.13, 8.007], [9.461, 2.684, 12.856], [5.672, 1.824, 11.759], [0.873, 2.694, 9.602], [2.357, 2.89, 5.5], [7.168, 8.308, 9.931], [10.199, 7.766, 11.394], [6.804, 4.389, 6.213], [1.405, 3.157, 11.082], [1.598, 4.3, 7.51], [5.574, 9.413, 11.756], [5.981, 8.136, 6.25], [7.635, 0.317, 11.08], [1.528, 5.65, 5.299], [6.016, 0.389, 11.013], [9.491, 1.085, 6.42], [6.498, 4.492, 9.074], [8.904, 10.156, 5.968], [3.611, 9.394, 7.746], [0.962, 7.053, 5.98], [7.93, 3.058, 12.48], [1.064, 0.148, 9.927], [9.442, 7.316, 10.044], [10.463, 3.415, 11.868], [7.331, 5.955, 8.884], [8.668, 10.241, 12.189], [5.868, 8.033, 10.842], [8.875, 8.168, 7.694], [4.966, 9.235, 8.637], [0.256, 5.11, 8.013], [5.872, 6.728, 11.737], [0.713, 2.413, 15.19], [3.306, 9.262, 6.146], [5.923, 6.049, 13.286], [5.345, 0.078, 9.556], [8.444, 2.309, 6.2], [2.437, 6.507, 22.639], [2.391, 0.139, 19.082], [2.433, 1.257, 22.642], [0.891, 7.906, 16.936], [5.935, 8.947, 22.697], [5.874, 2.64, 18.877], [4.182, 1.297, 20.687], [4.273, 5.368, 17.082], [9.436, 5.136, 21.167], [4.185, 2.55, 22.272], [0.686, 7.799, 22.269], [9.338, 4.041, 17.445], [7.684, 7.8, 22.269], [9.365, 8.27, 15.074], [0.726, 6.629, 18.519], [9.422, 0.16, 19.09], [7.684, 1.3, 20.687], [0.686, 2.549, 22.27], [0.553, 1.348, 18.546], [2.436, 8.947, 22.701], [9.445, 7.829, 18.571], [0.687, 4.021, 20.881], [0.681, 1.298, 20.685], [2.436, 3.698, 22.699], [9.434, 6.504, 22.639], [7.682, 6.549, 20.684], [3.464, 0.406, 16.865], [2.332, 9.255, 17.506], [5.934, 6.506, 22.639], [9.436, 3.695, 22.692], [0.682, 5.058, 17.112], [2.438, 10.386, 21.172], [9.45, 9.046, 16.955], [5.935, 1.257, 22.642], [5.935, 5.136, 21.168], [7.686, 5.296, 17.098], [9.436, 5.364, 19.026], [7.65, 6.764, 18.526], [4.101, 1.521, 18.489], [7.685, 9.272, 20.881], [5.935, 10.386, 21.172], [9.436, 8.944, 22.693], [5.936, 3.698, 22.696], [7.714, 1.412, 18.532], [4.183, 6.547, 20.682], [7.521, 8.018, 16.89], [0.583, 10.38, 17.142], [9.423, 2.67, 18.886], [5.949, 5.369, 19.04], [4.185, 4.02, 20.882], [4.185, 7.798, 22.269], [7.638, 2.83, 17.025], [7.882, 10.494, 17.088], [7.686, 2.55, 22.27], [6.058, 9.348, 17.185], [5.985, 4.042, 17.474], [4.185, 9.27, 20.882], [2.474, 5.372, 18.965], [2.602, 4.18, 17.186], [4.216, 6.826, 18.558], [9.437, 10.385, 21.17], [0.689, 9.272, 20.883], [2.436, 5.135, 21.169], [7.685, 4.022, 20.88], [5.813, 0.148, 18.791], [4.7, 6.684, 14.048], [5.553, 10.154, 15.383], [1.275, 1.058, 14.532], [4.139, 8.308, 17.004], [9.436, 1.253, 22.642], [0.684, 6.546, 20.685], [4.389, 2.836, 16.782], [2.45, 7.873, 18.955], [5.86, 4.405, 13.095], [4.836, 8.855, 13.963], [2.337, 2.652, 18.463], [0.111, 2.439, 16.713], [1.291, 7.646, 11.315], [3.478, 1.326, 14.947], [5.933, 7.897, 18.806], [2.156, 6.163, 10.039], [1.5, 0.065, 12.12]]}, "structure_after_r2SCAN": {"cell_angstrom": [10.5, 10.5, 28.0], "elements": "O O O O Si O O Si O O O Si O O Si O O Si O O O O O O O O O O Si O Si O Si O O Si O Si O O O O Si O Si O O Si O O Si Si Si O O Si O O O O O Si Si O Si Si O Si Si Si O O O O O O O O O O Hf Hf Hf Hf Hf O Hf O O Hf Hf O O O O O O O O Hf O O O Hf Hf O Hf O O Hf Hf O Hf O O Hf O O O O O O Hf O O Hf Hf Hf O O Hf Hf Hf O Hf O O O O O O O O O O O Gd O O O Gd O Gd Gd", "tags": "0100001010110000100011001011011001110111011010101010100011111110001101102121212122212111221212222211221212211112222121111221121121112222111112211111111111", "positions_angstrom": [[1.927, 1.31, 7.695], [9.133, 7.071, 12.768], [3.949, 4.829, 5.924], [0.362, 1.265, 5.574], [1.901, 1.433, 6.062], [4.692, 8.739, 5.44], [7.694, 9.255, 13.146], [2.369, 4.428, 6.054], [9.46, 2.713, 14.364], [0.579, 6.617, 7.498], [9.654, 9.25, 11.492], [8.119, 7.774, 13.853], [9.398, 4.539, 7.275], [5.057, 4.369, 8.125], [8.849, 8.543, 6.12], [2.846, 0.21, 5.548], [1.866, 1.886, 12.062], [0.757, 1.27, 8.812], [10.086, 7.746, 5.398], [2.122, 8.178, 5.919], [9.388, 0.967, 12.491], [6.767, 6.819, 13.821], [7.41, 8.107, 5.487], [7.438, 3.297, 8.5], [6.071, 4.052, 10.551], [5.612, 6.641, 6.734], [4.614, 7.964, 9.624], [2.974, 9.925, 13.351], [5.364, 5.053, 6.694], [1.439, 2.763, 15.497], [6.213, 3.241, 11.94], [6.166, 9.104, 7.558], [8.04, 3.655, 7.023], [2.271, 4.329, 11.245], [0.359, 5.233, 9.576], [8.158, 7.358, 9.005], [9.86, 1.13, 8.007], [9.239, 2.593, 12.777], [5.456, 1.755, 11.744], [0.812, 2.646, 9.681], [2.357, 2.89, 5.5], [7.112, 8.263, 9.927], [9.934, 7.625, 11.473], [6.804, 4.389, 6.213], [1.237, 3.086, 11.209], [1.598, 4.3, 7.51], [5.444, 9.338, 11.693], [5.981, 8.136, 6.25], [7.448, 0.295, 10.991], [1.528, 5.65, 5.299], [5.84, 0.346, 10.999], [9.491, 1.085, 6.42], [6.463, 4.465, 9.068], [8.904, 10.156, 5.968], [3.611, 9.394, 7.746], [0.962, 7.053, 5.98], [7.721, 2.96, 12.373], [1.036, 0.082, 9.864], [9.31, 7.114, 10.076], [10.278, 3.445, 11.927], [7.264, 5.931, 8.851], [8.481, 10.193, 12.073], [5.777, 7.962, 10.785], [8.875, 8.168, 7.694], [4.966, 9.235, 8.637], [0.256, 5.11, 8.013], [5.628, 6.599, 11.578], [0.067, 1.896, 15.271], [3.306, 9.262, 6.146], [5.541, 5.944, 13.135], [5.221, 0.09, 9.524], [8.444, 2.309, 6.2], [1.584, 5.845, 22.726], [1.558, -0.508, 19.191], [1.58, 0.596, 22.729], [0.001, 7.328, 17.116], [5.082, 8.285, 22.785], [5.06, 1.995, 18.997], [3.329, 0.635, 20.775], [3.442, 4.758, 17.205], [8.583, 4.474, 21.254], [3.332, 1.888, 22.359], [-0.167, 7.137, 22.356], [8.518, 3.417, 17.532], [6.831, 7.138, 22.356], [8.67, 8.118, 15.272], [-0.126, 6.011, 18.641], [8.606, -0.525, 19.136], [6.831, 0.638, 20.774], [-0.168, 1.887, 22.357], [-0.248, 0.742, 18.642], [1.583, 8.286, 22.788], [8.605, 7.186, 18.767], [-0.166, 3.359, 20.968], [-0.172, 0.636, 20.773], [1.582, 3.036, 22.786], [8.581, 5.842, 22.727], [6.829, 5.887, 20.772], [2.647, -0.212, 17.016], [1.505, 8.627, 17.624], [5.08, 5.844, 22.726], [8.582, 3.033, 22.78], [-0.14, 4.445, 17.241], [1.584, 9.724, 21.26], [8.619, 8.552, 17.27], [5.082, 0.595, 22.729], [5.082, 4.474, 21.256], [6.861, 4.675, 17.188], [8.583, 4.704, 19.114], [6.834, 6.124, 18.635], [3.274, 0.875, 18.633], [6.832, 8.61, 20.969], [5.082, 9.724, 21.259], [8.583, 8.282, 22.78], [5.083, 3.036, 22.783], [6.866, 0.814, 18.65], [3.33, 5.885, 20.77], [6.748, 7.433, 17.043], [-0.195, 9.817, 17.242], [8.612, 2.007, 18.935], [5.118, 4.733, 19.148], [3.332, 3.358, 20.969], [3.332, 7.136, 22.356], [6.806, 2.219, 17.147], [6.985, 9.907, 17.244], [6.832, 1.888, 22.357], [5.226, 8.702, 17.366], [5.168, 3.424, 17.616], [3.332, 8.608, 20.97], [1.636, 4.739, 19.089], [1.784, 3.58, 17.357], [3.378, 6.206, 18.682], [8.584, 9.724, 21.257], [-0.164, 8.61, 20.97], [1.582, 4.473, 21.256], [6.832, 3.36, 20.968], [4.953, -0.503, 18.94], [4.201, 6.486, 13.751], [4.767, 9.665, 15.604], [0.669, 0.564, 14.574], [3.319, 7.704, 17.189], [8.582, 0.592, 22.729], [-0.169, 5.885, 20.772], [3.585, 2.225, 16.962], [1.6, 7.224, 19.055], [5.639, 4.318, 13.026], [4.569, 8.656, 13.845], [1.497, 2.005, 18.572], [-0.678, 1.854, 16.729], [1.024, 7.5, 11.523], [2.881, 0.82, 15.155], [5.116, 7.245, 18.922], [2.134, 6.119, 10.286], [1.22, -0.1, 12.093]]}, "run_times": ["melt and quench of 2 cells with the learned potential PET-MAD, 64 runs (154 atoms): 1,945 to 4,539 s each on 4 vCPUs (AMD EPYC, Intel Xeon).", "r²SCAN relaxation in VASP, 128 runs (154 atoms): 628 to 22,147 s each on 16 vCPUs (AMD EPYC, Intel Xeon).", "HSE06 single point in VASP, 4 runs (154 atoms): 990 to 1,889 s each on 16 vCPUs (AMD EPYC)."]}